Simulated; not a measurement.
{"step": "CH2NH2* → CH2* + NH2*", "face": "CoSi₂(111)", "about": "Part of a network of reactions for the thermal atomic layer deposition of CoSi2 on itself. The slab was cut from the crystal at rev-vdW-DF2's lattice (a = 5.349 Å), and is 10.7 Å thick, with its lowest 50% of atoms held and Si outermost. In rev-vdW-DF2 it had the lowest surface energy of 18 endings of 9 low-index faces that aren't polar, each in its smallest cell, at chemical potentials midway between those of the film's equilibria with its two neighbouring solids. In rev-vdW-DF2's tests of this slab with Cl, CO and an adatom, a finer k-mesh than the energies' moved an energy of adsorption by up to 0.02 eV (1.6%), a wider cell (where the site was the same) by 0.01 eV (1.2%), and more held layers by 0.09 eV (7.5%), where the percentages are of those energies' mean size.", "method": "Plane-wave PAW DFT in our DFT code. rev-vdW-DF2 made the structures and vibrations, from starts that learned potentials proposed, and r²SCAN+rVV10, optB88-vdW and RPBE are single points on those structures. optB88-vdW is close kin to rev-vdW-DF2, so their agreement shows little, and RPBE has no dispersion, so it binds large fragments too weakly. A star marks what is adsorbed. Each fragment is alone in its cell on a clean face, where a film that grows is crowded and rough. Energies are electronic, with no zero-point energy unless they say so. The slab is Co36Si72, with its lowest 54 atoms held, in a cell of 1.12 nm² by 27.5 Å, with a dipole correction. Its k-mesh is 2×2 shifted for structures and 3×3 shifted for energies, which are extrapolated from a Gaussian smearing of 0.2 eV. Each energy had a search for lower electronic states. rev-vdW-DF2's also tested for a magnet, and the other methods have spin only where it found one. Wavenumbers are with the slab held still, so by the reduced mass the stretch of a bond to one of its atoms is too low, by up to about half where that atom is much the lighter. Reactants and products are each at their lowest found, and apart, from runs that aren't among those timed here. Atoms count as bonded within 1.22 times the sum of their covalent radii plus 0.1 Å, and hollows of different stacking aren't told apart.", "search": "The learned potential PET-MAD began 18 scans and 40 guesses with the bonds half made, and refined the lowest, which it also tried at 24 other places. Another learned potential climbed from 32 copies of the lowest tops. DFT tried 2 of the lowest paths, and a lower one may exist. Moves between sites and conformers are taken to be faster than the step. One calculator jumped between all these structures, which is the likely cause of any warning on its trajectory's energy.", "known_errors": ["Against 15 barriers of small molecules on Ru, Rh, Ir and NiAl, derived from measurements (three are those of functionals that match molecular beams, one of them RPBE), the mean absolute error was 0.41 eV (46% of the mean size) in rev-vdW-DF2, 0.50 (55%) in r²SCAN+rVV10, 0.35 (39%) in optB88-vdW and 0.16 (18%) in RPBE. On average rev-vdW-DF2 put the 7 from the gas 0.56 eV (77%) too low, the 5 splittings on the surface 0.29 eV (31%) too low and the 3 recombinations 0.28 eV (22%) too high. In rev-vdW-DF2, 29 differences between them of over 0.2 eV (0.87 on average) were 58% off, and 86% had the right sign. So rev-vdW-DF2 missed our pass mark (0.2 eV and 25%, with differences under 50% off and 85% right in sign). RPBE met it. Trends between faces are barely tested. No measured case had a halogen, a precursor or a large ligand, or was on Mo or a silicide.", "A random 162 steps were searched again on PET-MAD alone, about three times as hard and from another seed. In rev-vdW-DF2 its top was over 0.1 eV lower (about 14% of a typical barrier) in 24, and that much higher in 11. Only 10 of the lower ones were converged saddles that lead to the products, and those were at most 0.5 eV lower.", "As a test of the program alone, VASP made r²SCAN+rVV10 single points on the same structures for 1099 steps of smaller fragments without spin. Its barriers differed from our DFT code's by a mean 0.004 eV (0.6% of their mean size), and by at most 0.03."], "outcome": "The top is a saddle that was converged on DFT's forces, with a negative curvature along its mode. DFT relaxations from its two sides gave the structures before and after it. Those could stop at 0.05 eV/Å, so either may be a shelf and no true minimum.", "top_above_the_reactants_eV": {"rev-vdW-DF2": 0.64, "r²SCAN+rVV10": 0.7, "optB88-vdW": 0.63, "RPBE": 0.63, "range": "0.07 eV, 11% of their mean size (0.07 eV without RPBE)"}, "reaction_energy_eV": {"rev-vdW-DF2": -0.86, "r²SCAN+rVV10": -0.97, "optB88-vdW": -0.86, "RPBE": -0.81, "range": "0.16 eV, 18% of their mean size (0.11 eV without RPBE)", "signs": "agree"}, "rates": {"about": "By transition-state theory, at kT/h over the highest in free energy of the top and the two sides, with no tunnelling, diffusion or count of equivalent paths. Where two fragments meet, a constant is per site, and is to be multiplied by both coverages. The adsorbate's atoms vibrate harmonically on a rigid slab, with imaginary modes and those under 50 cm⁻¹ raised to that, which understates the entropy of what is loosely bound.", "°C": [200, 300, 400], "forward": {"rev-vdW-DF2_zero_point_change_to_the_top_eV": -0.13, "rev-vdW-DF2_prefactor_over_the_top_at_300_°C_per_s": "1.6e+13", "log10_rate_constant_per_s": {"rev-vdW-DF2": [7.6, 8.7, 9.5], "r²SCAN+rVV10": [7.0, 8.2, 9.0], "optB88-vdW": [7.7, 8.8, 9.5], "RPBE": [7.7, 8.8, 9.5], "range": [0.7, 0.6, 0.5], "range_without_RPBE": [0.7, 0.6, 0.5]}}, "backward": {"rev-vdW-DF2_zero_point_change_to_the_top_eV": -0.03, "rev-vdW-DF2_prefactor_over_the_top_at_300_°C_per_s": "1.3e+13", "log10_rate_constant_per_s": {"rev-vdW-DF2": [-2.5, 0.3, 2.2], "r²SCAN+rVV10": [-4.4, -1.3, 0.9], "optB88-vdW": [-2.5, 0.3, 2.2], "RPBE": [-2.0, 0.7, 2.6], "range": [2.4, 2.0, 1.7], "range_without_RPBE": [1.9, 1.6, 1.3]}}}, "in_rev-vdW-DF2": {"apart": {"CH2NH2*": "C to 1 Si; N to 1 Co", "CH2*": "C to 1 Co and 1 Si", "NH2*": "N to 1 Co and 1 Si"}, "along_the_path": {"before": {"eV_against_the_top_on_the_structures_mesh": -0.63, "parting_C1–N4_Å": 1.52, "bonded": "C to 1 Co; N to 1 Si"}, "top": {"eV_against_the_top_on_the_structures_mesh": 0.0, "parting_C1–N4_Å": 2.09, "bonded": "C to 1 Co and 1 Si; N to 1 Si"}, "after": {"eV_against_the_top_on_the_structures_mesh": -1.52, "parting_C1–N4_Å": 3.58, "bonded": "C to 1 Co and 1 Si; N to 1 Co and 1 Si"}}, "at_the_top": {"bonds_to_the_slab_Å": {"C1–Co(s)": [1.93], "C1–Si(s)": [2.38], "N4–Si(s)": [1.8]}, "own_bonds_Å": {"C1–H2": 1.1, "C1–H3": 1.1, "N4–H5": 1.02, "N4–H6": 1.02}, "bader_charge_e": -0.74, "bader_charges_e": {"C1": -0.31, "H2": 0.05, "H3": 0.05, "N4": -1.3, "H5": 0.38, "H6": 0.39}, "work_function_eV": {"clean": 5.15, "with_it": 4.38}, "d_band_centre_of_the_bonded_atoms_when_clean_eV": -1.26, "largest_move_of_a_slab_atom_Å": 0.21, "wavenumbers_cm-1": "396i 114 135 207 456 493 557 645 693 752 895 1031 1341 1487 2952 3047 3361 3475", "structure_Å": "C1 0.00 0.00 1.34; H2 -0.84 0.64 1.63; H3 0.70 -0.15 2.17; N4 -1.20 -1.63 1.86; H5 -0.64 -2.41 2.23; H6 -1.98 -1.40 2.48; Co(s) 0.53 -0.37 -0.48; Si(s) 0.59 1.89 0.02; Si(s) -1.40 -1.54 0.07"}}, "run_times": ["a search for a fragment's poses with the learned potential PET-MAD (114 atoms): 179 s on 16 vCPUs (AMD EPYC).", "a search for a step's saddles with the learned potential PET-MAD (114 atoms): 902 s on 16 vCPUs (AMD EPYC).", "rev-vdW-DF2 search for a saddle and its ends in our DFT code, with the learned potential PET-MAD choosing the steps (114 atoms): 763 s on 16 vCPUs (AMD EPYC).", "rev-vdW-DF2 relaxation of a slab in our DFT code (108 atoms): 32 s on 16 vCPUs (AMD EPYC).", "rev-vdW-DF2 single point on a slab in our DFT code, with a search for lower electronic states, 3 runs (108 to 114 atoms): 19 to 474 s each on 16 vCPUs (AMD EPYC).", "r²SCAN+rVV10 single point on a slab in our DFT code, with a search for lower electronic states, 2 runs (108 to 114 atoms): 115 to 293 s each on 16 vCPUs (AMD EPYC).", "optB88-vdW single point on a slab in our DFT code, with a search for lower electronic states, 2 runs (108 to 114 atoms): 45 to 110 s each on 16 vCPUs (AMD EPYC).", "RPBE single point on a slab in our DFT code, with a search for lower electronic states, 2 runs (108 to 114 atoms): 34 to 65 s each on 16 vCPUs (AMD EPYC).", "searches for saddles and their ends with a learned potential, and not DFT (114 atoms): 5 s on one shared H100.", "rev-vdW-DF2 force constants of an adsorbate by finite differences in our DFT code (114 atoms): 755 s on 16 vCPUs (AMD EPYC)."]}